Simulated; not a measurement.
{"formula": "Al2O3", "space_group": "R-3c", "property": "a dopant's or impurity's charge states, levels and formation energy", "of": {"defect": "Se on O's site"}, "series": ["Guests on O's site in Al2O3 (R-3c)", "Se on O's site in different crystals"], "results": {"r²SCAN": {"method": {"name": "r²SCAN supercell at one k-point, searched from several starting structures in PBEsol, corrected for its size, and set against HSE06's band edges, with the energies of the states that are stable or nearly so from a larger supercell of 190 atoms", "program": "VASP 6.6.1 for the supercells and the alignment of the band edges, and our DFT code for the host's permittivities, gap in HSE06 and competing phases, with our own scripts for the search, the relaxations and the size correction", "known_error": "As it's run here, against 16 measured levels of s and p elements on a site (12 in Si or Ge), this method was 0.09 eV off on average, or 7% of the gap (34% at worst), where guessing mid-gap is 31% off. That passed our mark. It gave no value for 2 more. The tests of the method as it's run here weren't blind: the calculation, and our rules for which values count, were refined after results on those cases had been seen, though nothing was fitted to them. Formation energies were checked only for 8 interstitial 3d metals in Si, and were 0.43 eV (16%) from measured ones on average, and mostly too low.", "formation_energies": "They are VASP's, all lowered by 0.14 eV, which is our DFT code's difference from it on single points at a charge of 0, each with its own elements. That is because VASP's PAW files here are lighter. At a charge of +6 the shifted energy still lies about 0.20 eV above our DFT code's."}, "values": {"host_band_gap_in_HSE06_eV": 8.11, "stable_charges": null, "transition_levels": [{"charges": "+6/+5", "above_valence_band_eV": 0.21, "below_conduction_band_eV": 7.9}, {"charges": "+5/+4", "above_valence_band_eV": 1.25, "below_conduction_band_eV": 6.86}, {"charges": "+4/+2", "above_valence_band_eV": null, "below_conduction_band_eV": null}, {"charges": "+2/+1", "above_valence_band_eV": null, "below_conduction_band_eV": null}, {"charges": "+1/0", "above_valence_band_eV": 2.54, "below_conduction_band_eV": 5.57}], "formation_energy_with_fermi_level_at_valence_band_top_eV": {"+6": -5.33, "+5": -5.12, "+4": -3.87, "+2": null, "+1": 3.19, "0": 5.73}, "formation_energy_with_fermi_level_in_mid_gap_eV": 5.73, "growth_for_these_energies": {"favours_the_defect": "most", "chemical_potentials_from_elements_at_0_K_eV": {"Se": 0.0, "O": -3.84}, "in_equilibrium_with": ["solid Al₂Se₃ from the Materials Project"]}, "unpaired_electrons": {"+6": 0, "+5": 1, "+4": 0, "+2": 0, "+1": 1, "0": 0}, "capture_of_a_carrier": {"charge_before": 1, "captures": "electron", "zero_phonon_line_eV": 5.57, "relaxation_energy_eV": 1.15, "mean_phonon_energy_meV": 80, "huang_rhys_factor": 14.3, "classical_barrier_to_nonradiative_capture_eV": 4.25, "emission_peak_if_radiative_eV": 4.42, "emission_width_at_300_K_eV": 0.75}}, "bader_charges": {"method": "Bader's partition of r²SCAN's density in our DFT code, on VASP's structures and spins, in units of e. They are usually much smaller than formal charges.", "by_the_cell's_charge": {"+6": {"guest": 1.9, "atom_that_it_replaces": -1.73, "nearest_neighbours": [{"element": "O", "count": 2, "mean_charge": -1.26, "in_the_perfect_crystal": -1.73}]}, "+5": {"guest": 1.48, "atom_that_it_replaces": -1.73, "nearest_neighbours": [{"element": "O", "count": 2, "mean_charge": -1.29, "in_the_perfect_crystal": -1.73}]}, "+4": {"guest": 0.89, "atom_that_it_replaces": -1.73, "nearest_neighbours": [{"element": "O", "count": 2, "mean_charge": -1.35, "in_the_perfect_crystal": -1.73}]}, "+1": {"guest": -1.03, "atom_that_it_replaces": -1.73, "nearest_neighbours": [{"element": "Al", "count": 4, "mean_charge": 2.57, "in_the_perfect_crystal": 2.6}]}, "0": {"guest": -1.6, "atom_that_it_replaces": -1.73, "nearest_neighbours": [{"element": "Al", "count": 4, "mean_charge": 2.57, "in_the_perfect_crystal": 2.6}]}}}, "second_code": {"method": "Our DFT code repeated the stable states in r²SCAN as single points on VASP's structures and spins, with its own PAW files and its own energies of the elements. It then searched each for a lower electronic state, with the spin free and the atoms held. The structures, the band edges, any change in a larger supercell and any hydrogen-like estimate are taken from the first calculation, so those aren't checked.", "levels_above_valence_band": {"(+6/+5)": {"VASP_eV": 0.21, "dft_eV": 0.28, "difference_as_percent_of_the_gap": 0.8}, "(+5/+4)": {"VASP_eV": 1.25, "dft_eV": 1.28, "difference_as_percent_of_the_gap": 0.4}, "(+1/0)": {"VASP_eV": 2.54, "dft_eV": 2.54, "difference_as_percent_of_the_gap": -0.1}}, "formation_energy_from_the_elements_in_mid_gap": {"VASP_eV": 9.7, "dft_eV": 9.56, "difference_as_percent": -1.4}, "search_by_charge": {"+6": "It found no state more than 0.05 eV lower.", "+5": "It found no state more than 0.05 eV lower.", "+4": "It found no state more than 0.05 eV lower.", "+1": "It found no state more than 0.05 eV lower.", "0": "It found no state more than 0.05 eV lower."}}, "g0w0": {"method": "Our DFT code ran G₀W₀ from r²SCAN, without spin–orbit coupling, on the host's own cell, with a k-mesh of 3×3×3, and on the defect's closed shells, with the supercell's 80 sites and one k-point. A closed shell's quasiparticle gives the level with the atoms held, and our own code corrects that for the cell's size, taking its charge as a point. VASP's energy of the relaxation that follows is added where an electron leaves, and subtracted where one arrives. A level that takes several electrons at once is the mean of its steps. These levels weren't converged in the cell's size or checked against measurements, and a d or f level can depend strongly on the functional from which G₀W₀ starts.", "host's_gap_eV": 9.68, "levels": {"(+6/+5)": {"r²SCAN's_level_as_percent_of_HSE06's_gap": 3, "G₀W₀'s_level_above_its_valence_band_eV": 0.63, "as_percent_of_its_gap": 7, "steps": [{"from_charge": 6, "to_charge": 5, "G₀W₀'s_level_with_the_atoms_held_eV": 1.97, "r²SCAN's_relaxation_energy_eV": 1.25, "change_in_a_larger_supercell_eV": -0.09}]}, "(+5/+4)": {"G₀W₀'s_level_above_its_valence_band_eV": 1.6, "as_percent_of_its_gap": 17, "steps": [{"from_charge": 4, "to_charge": 5, "G₀W₀'s_level_with_the_atoms_held_eV": 0.52, "r²SCAN's_relaxation_energy_eV": 1.27, "change_in_a_larger_supercell_eV": -0.19}]}, "(+1/0)": {"r²SCAN's_level_as_percent_of_HSE06's_gap": 31, "G₀W₀'s_level_above_its_valence_band_eV": 3.0, "as_percent_of_its_gap": 31, "steps": [{"from_charge": 0, "to_charge": 1, "G₀W₀'s_level_with_the_atoms_held_eV": 2.02, "r²SCAN's_relaxation_energy_eV": 1.01, "change_in_a_larger_supercell_eV": -0.03}]}}}}, "HSE06": {"method": {"name": "HSE06 supercell at one k-point, with the atoms relaxed from where r²SCAN left them after a search in PBEsol, and also from where the other hybrid did, and corrected for its size, with r²SCAN's changes of energy in a larger supercell of 190 atoms", "program": "Our DFT code, after the semilocal runs in VASP 6.6.1, with our own scripts for the search, the relaxations and the size correction", "known_error": "As it's run here, against 18 measured levels of s and p elements on a site (13 in Si or Ge), this method was 0.08 eV off on average, or 9% of the gap (36% at worst), and mostly too high, where guessing mid-gap is 32% off. That passed our mark. The tests of the method as it's run here weren't blind: the calculation, and our rules for which values count, were refined after results on those cases had been seen, though nothing was fitted to them."}, "values": {"host_band_gap_eV": 8.12, "stable_charges": null, "transition_levels": [{"charges": "+6/+5", "above_valence_band_eV": 0.2, "below_conduction_band_eV": 7.92}, {"charges": "+5/+4", "above_valence_band_eV": 1.1, "below_conduction_band_eV": 7.02}, {"charges": "+4/0", "above_valence_band_eV": null, "below_conduction_band_eV": null}]}}, "DD-RSH-CAM": {"method": {"name": "DD-RSH-CAM supercell at one k-point, with the atoms relaxed from where r²SCAN left them after a search in PBEsol, and also from where the other hybrid did, and corrected for its size, with r²SCAN's changes of energy in a larger supercell of 190 atoms", "program": "Our DFT code, after the semilocal runs in VASP 6.6.1, with our own scripts for the search, the relaxations and the size correction", "known_error": "As it's run here, against 16 measured levels of s and p elements on a site (13 in Si or Ge), this method was 0.10 eV off on average, or 10% of the gap (42% at worst), and mostly too high, where guessing mid-gap is 31% off. That passed our mark. It gave no value for 2 more. The tests of the method as it's run here weren't blind: the calculation, and our rules for which values count, were refined after results on those cases had been seen, though nothing was fitted to them."}, "values": {"host_band_gap_eV": 9.99, "stable_charges": null, "transition_levels": [{"charges": "+6/+5", "above_valence_band_eV": 1.45, "below_conduction_band_eV": 8.54}, {"charges": "+5/+4", "above_valence_band_eV": 2.33, "below_conduction_band_eV": 7.66}, {"charges": "+4/0", "above_valence_band_eV": null, "below_conduction_band_eV": null}]}}}, "formation_energy_from_the_elements_in_mid_gap": {"about": "The guest comes from its element at 0 K, and any atom that it replaces returns to its own, so no compound limits their chemical potentials. The Fermi level is in the middle of HSE06's gap, and each method has its own lowest charge there. The elements have r²SCAN's structures and magnetic orders in each method, but for weak moments and moves worth under 0.05 eV, and any change that r²SCAN found in a larger supercell is added in each. Unless it's noted otherwise, the r²SCAN and rev-vdW-DF2 values are VASP's, shifted by our DFT code's difference from it on single points in r²SCAN. The HSE06 value comes from the same code and supercells as its levels, with no dispersion forces. The rev-vdW-DF2 value comes from single points in VASP on r²SCAN's structures and spins, at each charge within 0.5 eV of the lowest in r²SCAN. HSE06's and rev-vdW-DF2's formation energies haven't been checked against measurements.", "r²SCAN": {"program": "VASP, shifted towards our DFT code", "charge": 0, "energy_eV": 9.56}, "HSE06": {"program": "our DFT code", "charge": 0, "energy_eV": 9.18, "by_charge_with_fermi_level_at_valence_band_top_eV": {"0": 9.18}}, "rev-vdW-DF2": {"program": "VASP, shifted towards our DFT code", "charge": 0, "energy_eV": 9.63}, "agreement": {"on_the_sign": "they agree", "spread_eV": 0.45, "spread_as_percent_of_the_mean_size": 5}}, "explaining_quantities": {"about": "These are for the first supercell, and the charges that came out stable, except those whose energy is only an estimate. Each functional relaxes from the last one's structure, and stops once it's predicted to gain under 8 meV more (16 in r²SCAN, after its first step), so distances may be a few hundredths of an Å off its own minimum, or still the last one's. One k-point can split bonds that should be equal, by as much as 6% for a soft centre in a narrow gap, and so a splitting of that size doesn't show a real distortion. A guest's move off its site may be false too. Orbitals are Kohn–Sham ones at the supercell's one k-point, which misses the band edges, and count from that functional's own valence-band top with no correction for the cell's charge, so they aren't transition levels. The nearest atoms needn't all be bonded.", "host_band_edges_on_r²SCAN's_structure_with_the_mean_potentials_aligned": {"r²SCAN": {"valence_band_top_eV": 0.0, "conduction_band_bottom_eV": 7.15}, "HSE06": {"valence_band_top_eV": -0.88, "conduction_band_bottom_eV": 7.23}}, "host_static_permittivity_in_r²SCAN_principal_values": [9.4, 9.4, 11.4], "r²SCAN": {"moments_and_shares": "within VASP's atomic spheres", "nearest_atoms_of_the_replaced_atom_Å": {"Al": [1.86, 1.86, 1.97, 1.97]}, "by_charge": {"+6": {"is_settled": false, "nearest_atoms_Å": {"O": [1.69, 1.69, 2.18, 2.31]}, "guest_off_its_site_Å": 1.25, "largest_move_of_a_host_atom_Å": 1.72, "the_cell's_moment_μB": 0, "highest_filled_orbital": {"eV": -0.14, "percent_on_the_guest": 0}, "lowest_empty_orbital": {"eV": 1.85, "percent_on_the_guest": 47}}, "+5": {"is_settled": false, "nearest_atoms_Å": {"O": [1.71, 1.71, 2.54, 2.55]}, "guest_off_its_site_Å": 1.25, "largest_move_of_a_host_atom_Å": 1.62, "the_cell's_moment_μB": 1, "moment_on_the_guest_μB": 0.43, "highest_filled_orbital": {"eV": 1.16, "percent_on_the_guest": 44}, "lowest_empty_orbital": {"eV": 2.46, "percent_on_the_guest": 54}}, "+4": {"is_settled": false, "nearest_atoms_Å": {"O": [1.76, 1.76, 2.56], "Al": [2.49]}, "guest_off_its_site_Å": 1.25, "largest_move_of_a_host_atom_Å": 1.52, "the_cell's_moment_μB": 0, "highest_filled_orbital": {"eV": 1.81, "percent_on_the_guest": 47}, "lowest_empty_orbital": {"eV": 4.83, "percent_on_the_guest": 40}}, "+1": {"is_settled": false, "no_atom_moved_in_this_functional": true, "nearest_atoms_Å": {"Al": [2.16, 2.16, 2.31, 2.32], "O": [2.67, 2.68]}, "guest_off_its_site_Å": 0.22, "largest_move_of_a_host_atom_Å": 0.41, "the_cell's_moment_μB": 1, "moment_on_the_guest_μB": 0.45, "highest_filled_orbital": {"eV": 0.96, "percent_on_the_guest": 40}, "lowest_empty_orbital": {"eV": 2.12, "percent_on_the_guest": 57}}, "0": {"is_settled": false, "no_atom_moved_in_this_functional": true, "nearest_atoms_Å": {"Al": [2.14, 2.14, 2.24, 2.24]}, "guest_off_its_site_Å": 0.17, "largest_move_of_a_host_atom_Å": 0.37, "the_cell's_moment_μB": 0, "highest_filled_orbital": {"eV": 1.81, "percent_on_the_guest": 56}, "lowest_empty_orbital": {"eV": 8.14, "percent_on_the_guest": 1}}}}, "HSE06": {"moments_and_shares": "Hirshfeld's and Voronoi's, in our DFT code", "nearest_atoms_of_the_replaced_atom_Å": {"Al": [1.86, 1.86, 1.97, 1.97]}, "by_charge": {"+6": {"is_settled": false, "nearest_atoms_Å": {"O": [1.67, 1.69, 1.89, 2.54]}, "guest_off_its_site_Å": 1.18, "largest_move_of_a_host_atom_Å": 1.7, "the_cell's_moment_μB": 0, "highest_filled_orbital": {"eV": -0.13, "percent_on_the_guest": 0}, "lowest_empty_orbital": {"eV": 4.08, "percent_on_the_guest": 43}}, "+5": {"is_settled": false, "nearest_atoms_Å": {"O": [1.69, 1.69, 2.56, 2.58]}, "guest_off_its_site_Å": 1.27, "largest_move_of_a_host_atom_Å": 1.62, "the_cell's_moment_μB": 1, "moment_on_the_guest_μB": 0.53, "highest_filled_orbital": {"eV": 1.37, "percent_on_the_guest": 44}, "lowest_empty_orbital": {"eV": 3.61, "percent_on_the_guest": 51}}, "+4": {"is_settled": false, "nearest_atoms_Å": {"O": [1.74, 1.75, 2.56], "Al": [2.49]}, "guest_off_its_site_Å": 1.26, "largest_move_of_a_host_atom_Å": 1.52, "the_cell's_moment_μB": 0, "highest_filled_orbital": {"eV": 2.07, "percent_on_the_guest": 44}, "lowest_empty_orbital": {"eV": 6.16, "percent_on_the_guest": 32}}, "0": {"is_settled": false, "nearest_atoms_Å": {"Al": [2.15, 2.15, 2.23, 2.24]}, "guest_off_its_site_Å": 0.15, "largest_move_of_a_host_atom_Å": 0.37, "the_cell's_moment_μB": 0, "highest_filled_orbital": {"eV": 2.02, "percent_on_the_guest": 52}, "lowest_empty_orbital": {"eV": 9.13, "percent_on_the_guest": 1}}}}, "DD-RSH-CAM": {"moments_and_shares": "Hirshfeld's and Voronoi's, in our DFT code", "nearest_atoms_of_the_replaced_atom_Å": {"Al": [1.86, 1.86, 1.97, 1.97]}, "by_charge": {"+6": {"is_settled": false, "nearest_atoms_Å": {"O": [1.66, 1.68, 1.81, 2.59]}, "guest_off_its_site_Å": 1.19, "largest_move_of_a_host_atom_Å": 1.7, "the_cell's_moment_μB": 0, "highest_filled_orbital": {"eV": -0.16, "percent_on_the_guest": 0}, "lowest_empty_orbital": {"eV": 6.61, "percent_on_the_guest": 44}}, "+5": {"is_settled": false, "nearest_atoms_Å": {"O": [1.68, 1.68, 2.61, 2.62]}, "guest_off_its_site_Å": 1.29, "largest_move_of_a_host_atom_Å": 1.63, "the_cell's_moment_μB": 1, "moment_on_the_guest_μB": 0.56, "highest_filled_orbital": {"eV": 1.52, "percent_on_the_guest": 47}, "lowest_empty_orbital": {"eV": 5.62, "percent_on_the_guest": 54}}, "+4": {"is_settled": false, "nearest_atoms_Å": {"O": [1.72, 1.73, 2.59], "Al": [2.49]}, "guest_off_its_site_Å": 1.28, "largest_move_of_a_host_atom_Å": 1.53, "the_cell's_moment_μB": 0, "highest_filled_orbital": {"eV": 2.44, "percent_on_the_guest": 48}, "lowest_empty_orbital": {"eV": 8.31, "percent_on_the_guest": 30}}, "0": {"is_settled": false, "nearest_atoms_Å": {"Al": [2.15, 2.16, 2.24, 2.24]}, "guest_off_its_site_Å": 0.15, "largest_move_of_a_host_atom_Å": 0.37, "the_cell's_moment_μB": 0, "highest_filled_orbital": {"eV": 2.28, "percent_on_the_guest": 53}, "lowest_empty_orbital": {"eV": 11.09, "percent_on_the_guest": 1}}}}}, "structure": {"host": {"relaxed_in": "r²SCAN", "relaxed_by": "our DFT code", "cell": {"a": 4.759, "c": 12.996}, "sites": [["Al", "12c", 0, 0, 0.1481], ["O", "18e", 0.3064, 0, 0.25]], "starting_structure": "a measured one from the Crystallography Open Database"}, "defect_in_r²SCAN": {"supercell_vectors_Å": [[-4.759, -8.244, 0.0], [-9.519, 0.0, 0.0], [-4.759, -2.748, -8.664]], "the_16_nearest_atoms_from_the_guest_by_charge_Å": {"+6, not settled": [["O", -1.02, 1.3, -0.34], ["O", -1.05, -1.27, -0.37], ["O", 0.49, 1.3, 1.69], ["O", 0.61, -1.36, 1.77], ["O", -1.89, -0.12, 1.85], ["Al", -0.28, -0.04, 2.69], ["Al", 2.28, -1.58, 0.63], ["Al", -0.24, 2.82, 0.53], ["O", 0.48, -1.46, -2.53], ["O", 0.69, 1.38, -2.55], ["Al", 2.22, 1.53, -1.36], ["Al", -0.22, -2.78, -1.26], ["Al", -2.71, -1.38, 0.56], ["O", 1.38, 2.79, -0.36], ["O", 1.38, -2.81, -0.34], ["O", -1.93, 0.11, -2.59]], "+5, not settled": [["O", -1.05, -1.31, -0.27], ["O", -1.0, 1.36, -0.22], ["O", 0.52, 1.48, 1.99], ["O", 0.72, -1.4, 2.01], ["O", -1.87, -0.12, 2.01], ["Al", -0.22, -0.01, 2.74], ["Al", 2.28, -1.55, 0.8], ["O", 0.51, -1.47, -2.41], ["O", 0.73, 1.39, -2.41], ["Al", -0.2, 2.81, 0.7], ["Al", 2.24, 1.53, -1.21], ["Al", -0.2, -2.77, -1.13], ["Al", -2.66, -1.36, 0.7], ["O", -1.88, 0.13, -2.43], ["Al", -0.22, 0.02, -3.09], ["O", 1.41, -2.79, -0.2]], "+4, not settled": [["O", -1.08, -1.33, -0.39], ["O", -1.0, 1.41, -0.36], ["Al", -0.24, -0.01, 2.48], ["O", 0.51, 1.56, 1.96], ["O", 0.74, -1.47, 1.96], ["O", -1.96, -0.13, 1.94], ["Al", 2.25, -1.55, 0.69], ["Al", -0.23, 2.81, 0.6], ["Al", 2.16, 1.48, -1.28], ["O", 0.7, 1.4, -2.52], ["O", 0.48, -1.5, -2.53], ["Al", -0.23, -2.75, -1.22], ["Al", -2.67, -1.36, 0.6], ["O", 1.38, -2.81, -0.29], ["Al", -0.25, 0.01, -3.14], ["O", 1.39, 2.82, -0.3]], "+1, not settled": [["Al", 0.91, 1.68, -1.01], ["Al", 0.92, -1.68, 1.01], ["Al", -1.82, 0.09, -1.43], ["Al", -1.82, -0.09, 1.43], ["O", 1.48, 0.17, -2.22], ["O", 1.49, -0.17, 2.22], ["O", -0.95, 1.42, 2.13], ["O", -0.95, -1.42, -2.12], ["O", -0.75, 1.43, -2.22], ["O", -0.75, -1.43, 2.22], ["O", -2.46, 1.27, -0.02], ["O", -2.46, -1.27, 0.02], ["O", 2.44, 1.31, -0.05], ["O", 2.45, -1.31, 0.05], ["O", -0.01, -2.92, 0.04], ["O", -0.01, 2.93, -0.04]], "0, not settled": [["Al", 0.95, -1.65, 0.98], ["Al", 0.95, 1.65, -0.98], ["Al", -1.71, -0.05, 1.45], ["Al", -1.71, 0.06, -1.45], ["O", -2.41, 1.28, -0.01], ["O", -2.41, -1.28, 0.02], ["O", 1.56, 0.18, -2.25], ["O", 1.56, -0.18, 2.25], ["O", -0.7, -1.43, 2.25], ["O", -0.7, 1.43, -2.25], ["O", -0.93, 1.48, 2.22], ["O", -0.93, -1.48, -2.22], ["O", 2.51, -1.31, 0.05], ["O", 2.51, 1.31, -0.05], ["O", 0.04, -2.94, 0.04], ["O", 0.04, 2.94, -0.04]]}}}, "notes": {"on all the methods": ["Charges from +6 to −2 were calculated, in a supercell of 80 atoms whose images lie 9.5 Å apart. There, at one mean-value k-point, away from Γ, VASP relaxed 123 defect structures with PBEsol, and then, with r²SCAN, the best at each charge that the defect held. A relaxation stops, often at its first step in the second functional, once it is predicted to gain under 4 meV more in the first or 8 meV in the second (16 after its first step), and that gain is counted. One that runs out of steps may have up to 50 meV left. The size correction (after Kumagai and Oba) uses a static permittivity of 9.4 to 11.4 by axis. Of the structures in PBEsol, 56 began from random distortions, at charges of +6, +4, +3, +2, +1 and 0. Where PBEsol left other forms near the best there, the lowest few were relaxed in r²SCAN too. Last, twelve in PBEsol began from the best structure of a nearby charge. That stage, with its finds carried to nearby charges, lowered the first supercell's own state by 3.53 eV at +6, 4.11 eV at +5 and 2.19 eV at +4. Since the first supercell's size can decide between close structures, one more of them, at a charge of +6, was relaxed in r²SCAN in a larger one too. No clearly lower state came of that.", "No charge more positive than +6 was calculated, though it may reach one, so a level may be missing, and the formation energy too high.", "An electron that might trap itself beside it wasn't sought.", "Only the nearest neighbours are listed, so longer bonds may be left out.", "Every value leaves out spin–orbit coupling, which in r²SCAN hardly changes the host's gap.", "The host was relaxed with its symmetry kept. On a coarser k-mesh that both codes took, VASP's gap with the supercell's PAW files differs from our DFT code's in HSE06 by −0.025 eV (−0.3%), and in DD-RSH-CAM by −0.117 eV (−1.2%). The conduction-band bottom is set by our DFT code's gap, so depths below it from VASP's cells would change by as much against VASP's own.", "DD-RSH-CAM's share of exact exchange comes from the electronic permittivity in r²SCAN, and wasn't made self-consistent. Fitted to the screening in the random-phase approximation on r²SCAN's bands, its inverse range is 1.56 Å⁻¹.", "The search can still miss a lower structure. In 91 settled defects of a random sample, twelve further random starting structures at each charge that they held lowered the least energy at some Fermi level by over 0.1 eV in 11, in r²SCAN's first supercell. The median of those falls was 0.4 eV (17% of the gap), and the largest 1.9 eV. Counting unstable charges too, 27 of 424 states fell by over 0.1 eV. This record's values include no such further random structures.", "To scale any error here, 0.1 eV is 1.2% of this crystal's gap in HSE06. The tests and other runs of ours that the methods' notes cite mostly used earlier builds of the programs."], "on r²SCAN": ["Aligned by the mean electrostatic potential, HSE06's valence-band top lies 0.88 eV below r²SCAN's, and its conduction-band bottom 0.07 eV above r²SCAN's, whose gap is 7.15 eV with the supercell's settings. Unless it is said below, a deep level stays put while those edges move, so its depth changes by that edge's shift.", "With r²SCAN, VASP also relaxed the states that are stable or nearly so in a larger supercell, of 190 atoms whose images lie 12.7 Å apart, and corrected them likewise. That changed their energies by +0.25 eV at +6, +0.16 eV at +5, −0.03 eV at +4, −0.05 eV at +3, −0.06 eV at +2, −0.12 eV at +1 and −0.15 eV at 0. The results include those changes, while the structures and the relaxation that follows a capture are the first cell's. Any other charge takes the change of the nearest one that was repeated. Counting from the valence-band top, the first cell alone gave (+6/+5) at 0.30 eV; (+5/+4) at 1.44 eV; (+4/+1) at 2.38 eV; (+1/0) at 2.57 eV. Not all of that is settled. A still larger cell might move (+5/+4) and the formation energy by up to as much again, either way.", "At a charge of 0, it has 4 Al at 2.14 to 2.24 Å, where O had 4 Al at 1.86 to 1.97 Å. At a charge of +1, with one unpaired electron and 56% of the atoms' spin on one Se, it has 4 Al at 2.16 to 2.32 Å, where O had 4 Al at 1.86 to 1.97 Å. At a charge of +4, it has 2 O at 1.76 Å, where O had 4 Al at 1.86 to 1.97 Å (of which 4 Al are now 2.49 to 3.15 Å away), and lies 1.2 Å off the site, and 2 Al atoms have moved 1.4 to 1.5 Å away from the defect's site. At a charge of +5, with one unpaired electron and 54% of the atoms' spin on one Se, it has 2 O at 1.71 Å, where O had 4 Al at 1.86 to 1.97 Å (of which 4 Al are now 2.75 to 3.10 Å away), and lies 1.3 Å off the site, and 2 Al atoms have moved 1.6 Å away from the defect's site. At a charge of +6, it has 2 O at 1.69 Å, where O had 4 Al at 1.86 to 1.97 Å (of which 4 Al are now 2.70 to 3.25 Å away), and lies 1.3 Å off the site, and 2 Al atoms have moved 1.6 to 1.7 Å away from the defect's site.", "At a charge of +2 it or the atoms near it can rearrange, but the best such structure that was found misses being stable by 0.15 eV where it comes nearest: it has 1 O at 1.88 Å and 1 Al at 2.27 Å, where O had 4 Al at 1.86 to 1.97 Å (of which 3 Al are now 2.31 to 2.80 Å away), and lies 0.7 Å off the site, and one Al atom has moved 1.0 Å away from the defect's site.", "At a charge of +1 the defect can capture an electron from the conduction-band bottom, which frees 5.57 eV. The atoms then move, by 1.2 amu^½ Å in mass-weighted distance, and give 1.15 eV to phonons, so the emission peaks at 4.42 eV. Of that relaxation, 0.48 eV is the correction for the cell's size, mostly for the ions' polarisation beyond it. The motion and its forces are only those within the cell. By the forces that set off that motion, the phonons' mean energy is 80 meV, and so the Huang–Rhys factor is 14. That makes the band 0.72 eV wide at half its height in the cold, and 0.75 eV at 300 K. The two states' parabolas cross 4.2 eV up, which is the classical barrier to capture without light. Any error in HSE06's gap passes into these energies. Stiff modes rule the phonons' mean energy, so the Huang–Rhys factor is a lower bound. In our tests of an earlier version of this method in GaN, emission peaks were 0.15 to 0.9 eV too low, or 4 to 26% of its gap.", "That near the valence-band top, and at so high a charge, (+6/+5) may not lie in the gap at all, given the error of the correction for the cell's size. At a charge of +6 the correction for the cell's size is 7.0 eV. It takes the charge as a point, and hasn't been tested here at so high a charge, so what rests on that state is less sure than usual.", "The closed shell at a charge of +2 came out unstable beside a stable open one, from whose structure it may not have been started. So a lower form or spin of it may have been missed, and its energy and levels aren't settled.", "These numbers aren't settled, and are only for information. The charges that came out stable are +6, +5, +4, +1 and 0. With the Fermi level at the valence-band top, the formation energy came out at 0.98 eV at a charge of +2. Counted from the valence-band top, the runs put the level (+4/+1) at 2.35 eV.", "With the Fermi level at the valence-band top, the formation energy is −0.38 eV at a charge of +3. By these runs that charge is never stable.", "O₂ is taken as no richer than at 1000 K and 1 bar, and all else is at 0 K. With the Fermi level less than 1.02 eV above the valence-band top its energy is below zero, so it would form until it had pushed the Fermi level back.", "The size correction reaches 7.0 eV in the first supercell, so the energy at a charge of +6, +5 and +4 is less sure. The level (+6/+5) lies inside r²SCAN's own valence band, and would leave the gap if it moved with that edge to HSE06's. By this method, the last hole at a charge of +6 is bound hardly more deeply, if at all, than one that traps itself in the perfect crystal, which gains 0.80 eV with its self-interaction avoided. So it may belong or pass to the host, and that charge may not be stable. HSE06 often makes so wide a gap too narrow, by a few tenths of an eV or, in the widest, by over 2 eV, so levels may lie further from one edge or both than is given, and one just inside the true gap may be missed. The edges' error also passes into the formation energies of charged states, and of those with a shallow or localised carrier.", "The chemical potentials rest on energies at 0 K in r²SCAN, by our DFT code, of the elements, the host and any competing phases, each relaxed within its symmetry and searched for lower magnetic states in small cells. Those phases were picked from lists of known and predicted crystals by earlier calculations and learned potentials' estimates, so one may have been missed. Unmeasured cells that seem to be only the host with a little of the guest weren't counted.", "The formation energy depends only on the difference between the two chemical potentials, and other pairs may give the same."], "on HSE06": ["Our DFT code then relaxed the perfect cell and eight of the defect's structures in HSE06, on the same lattice. The perfect cell's atoms hardly moved. The valence-band top and the gap of 8.12 eV are HSE06's by our DFT code for the crystal's own cell, whose atoms were relaxed likewise, but on a k-mesh and with its symmetry kept. That widened the gap by 0.01 eV.", "The study in r²SCAN has these doubts. The closed shell at a charge of +2 came out unstable beside a stable open one, from whose structure it may not have been started. So a lower form or spin of it may have been missed, and its energy and levels aren't settled. The hybrid started only from its structures and what those became in the other hybrid, so a level beside a charge of +2 isn't settled here either.", "At each structure's end our DFT code searched for a lower electronic state, with the net spin free. The atoms were held in that search, so it can miss a state that is lower only once they have moved. For the states that count it found none more than 0.03 eV lower.", "At a charge of +6 the defect was also relaxed from the structure and spin that it has in DD-RSH-CAM, which gave the state that counts, whose gain on relaxing is from there.", "With r²SCAN, VASP also relaxed the states that are stable or nearly so in a larger supercell, of 190 atoms whose images lie 12.7 Å apart, and corrected them likewise. That changed their energies by +0.25 eV at +6, +0.16 eV at +5, −0.03 eV at +4, −0.05 eV at +3, −0.06 eV at +2, −0.12 eV at +1 and −0.15 eV at 0. HSE06 wasn't run in that cell, and its energies at those charges are given the same changes. A still larger cell might move a level by up to as much again, either way. Any other charge takes the change of the nearest one that was repeated.", "As the Fermi level rises through the gap, the defect's charge seems to go from +6 to +5, then +4, then 0. (+6/+5) lies 0.20 eV above the valence-band top and 7.92 eV below the conduction-band bottom. (+5/+4) lies 1.10 eV above the valence-band top and 7.02 eV below the conduction-band bottom. (+4/0) isn't settled, and came out 2.40 eV above the valence-band top and 5.72 eV below the conduction-band bottom. It takes more than one electron at once (negative U), and there the charge +3 lies 1.33 eV higher, +2 lies 0.11 eV higher and +1 lies 0.04 eV higher. No negative state was found to be stable in the gap.", "Counting from the valence-band top, the study from r²SCAN's energies, in HSE06's gap of 8.11 eV on r²SCAN's structure, has (+6/+5) at 0.21 eV; (+5/+4) at 1.25 eV; (+4/+1) at 2.35 eV; (+1/0) at 2.54 eV. Not all of that study's levels are settled.", "At a charge of 0, it has 4 Al at 2.15 to 2.24 Å, where O had 4 Al at 1.86 to 1.97 Å. At a charge of +4, it has 2 O at 1.74 Å, where O had 4 Al at 1.86 to 1.97 Å (of which 4 Al are now 2.49 to 3.15 Å away), and lies 1.3 Å off the site, and 2 Al atoms have moved 1.4 to 1.5 Å away from the defect's site. At a charge of +5, with one unpaired electron and 53% of the atoms' spin on one Se, it has 2 O at 1.69 Å, where O had 4 Al at 1.86 to 1.97 Å (of which 4 Al are now 2.77 to 3.08 Å away), and lies 1.3 Å off the site, and 2 Al atoms have moved 1.6 Å away from the defect's site. At a charge of +6, it has 3 O at 1.67 to 1.89 Å, where O had 4 Al at 1.86 to 1.97 Å (of which 4 Al are now 2.77 to 3.20 Å away), and lies 1.2 Å off the site, and 2 Al atoms have moved 1.6 to 1.7 Å away from the defect's site.", "At a charge of +2 it can rearrange, but the best such structure that was found misses being stable by 0.11 eV where it comes nearest: it has 1 O at 1.84 Å, where O had 4 Al at 1.86 to 1.97 Å (of which 4 Al are now 2.28 to 2.81 Å away), and lies 0.7 Å off the site, and one Al atom has moved 1.1 Å away from the defect's site.", "The defect's own relaxation in HSE06 gained 0.08 eV at +6, 0.02 eV at +5, 0.01 eV at +4, 0.02 eV at +3, 0.02 eV at +2, 0.01 eV at +1 and 0.01 eV at 0.", "The following capture's numbers are only for information, and aren't settled, since one of its two states isn't counted as stable. At a charge of +1 the defect can capture an electron from the conduction-band bottom, which frees 5.77 eV. The atoms then move, by 1.3 amu^½ Å in mass-weighted distance, and give 1.19 eV to phonons, so the emission peaks at 4.58 eV. Of that relaxation, 0.49 eV is the correction for the cell's size, mostly for the ions' polarisation beyond it. The motion and its forces are only those within the cell. By the forces that set off that motion, the phonons' mean energy is 82 meV, and so the Huang–Rhys factor is 14. That makes the band 0.74 eV wide at half its height in the cold, and 0.77 eV at 300 K. The two states' parabolas cross 4.4 eV up, which is the classical barrier to capture without light. Any error in HSE06's gap passes into these energies. This capture is at the level (+1/0), 2.35 eV above the valence-band top and 5.77 eV below the conduction-band bottom. That isn't among the levels above, since the state at a charge of +1 misses being stable by 0.04 eV where it comes nearest. In that state, with one unpaired electron and 55% of the atoms' spin on one Se, it has 4 Al at 2.17 to 2.32 Å, where O had 4 Al at 1.86 to 1.97 Å.", "That near the valence-band top, and at so high a charge, (+6/+5) may not lie in the gap at all, given the error of the correction for the cell's size. At a charge of +6 the correction for the cell's size is 5.3 eV. It takes the charge as a point, and hasn't been tested here at so high a charge, so what rests on that state is less sure than usual.", "In the study in r²SCAN, the last hole at a charge of +6 is bound hardly more deeply, if at all, than one that traps itself in the perfect crystal, which gains 0.80 eV with its self-interaction avoided. So it may belong or pass to the host, and that charge may not be stable. HSE06 often makes so wide a gap too narrow, by a few tenths of an eV or, in the widest, by over 2 eV, so levels may lie further from one edge or both than is given, and one just inside the true gap may be missed."], "on DD-RSH-CAM": ["Our DFT code then relaxed the perfect cell and eight of the defect's structures in DD-RSH-CAM, on the same lattice. The perfect cell's atoms hardly moved. The valence-band top and the gap of 9.99 eV are DD-RSH-CAM's by our DFT code for the crystal's own cell, whose atoms were relaxed likewise, but on a k-mesh and with its symmetry kept. That widened the gap by 0.01 eV. DD-RSH-CAM's share of exact exchange falls from 100% at short range to 32% at long range, which is the inverse of the crystal's electronic permittivity, and is half way between at 0.3 Å.", "The study in r²SCAN has these doubts. The closed shell at a charge of +2 came out unstable beside a stable open one, from whose structure it may not have been started. So a lower form or spin of it may have been missed, and its energy and levels aren't settled. The hybrid started only from its structures and what those became in the other hybrid, so a level beside a charge of +2 isn't settled here either.", "At each structure's end our DFT code searched for a lower electronic state, with the net spin free. The atoms were held in that search, so it can miss a state that is lower only once they have moved. For the states that count it found none more than 0.03 eV lower.", "At a charge of +6 the defect was also relaxed from the structure and spin that it has in HSE06, which gave no clearly lower state that it holds tightly.", "With r²SCAN, VASP also relaxed the states that are stable or nearly so in a larger supercell, of 190 atoms whose images lie 12.7 Å apart, and corrected them likewise. That changed their energies by +0.25 eV at +6, +0.16 eV at +5, −0.03 eV at +4, −0.05 eV at +3, −0.06 eV at +2, −0.12 eV at +1 and −0.15 eV at 0. DD-RSH-CAM wasn't run in that cell, and its energies at those charges are given the same changes. A still larger cell might move a level by up to as much again, either way. Any other charge takes the change of the nearest one that was repeated.", "As the Fermi level rises through the gap, the defect's charge seems to go from +6 to +5, then +4, then 0. (+6/+5) lies 1.45 eV above the valence-band top and 8.54 eV below the conduction-band bottom. (+5/+4) lies 2.33 eV above the valence-band top and 7.66 eV below the conduction-band bottom. (+4/0) isn't settled, and came out 3.69 eV above the valence-band top and 6.30 eV below the conduction-band bottom. It takes more than one electron at once (negative U), and there the charge +3 lies 1.40 eV higher, +2 lies 0.07 eV higher and +1 lies 0.16 eV higher. No negative state was found to be stable in the gap.", "Counting from the valence-band top, the study from r²SCAN's energies, in HSE06's gap of 8.1 eV, has (+6/+5) at 0.21 eV; (+5/+4) at 1.25 eV; (+4/+1) at 2.35 eV; (+1/0) at 2.54 eV. That puts (+6/+5) 7.90 eV, (+5/+4) 6.86 eV, (+4/+1) 5.76 eV and (+1/0) 5.57 eV below HSE06's conduction-band bottom. Not all of that study's levels are settled.", "At a charge of 0, it has 4 Al at 2.15 to 2.24 Å, where O had 4 Al at 1.86 to 1.97 Å. At a charge of +4, it has 2 O at 1.72 Å, where O had 4 Al at 1.86 to 1.97 Å (of which 4 Al are now 2.49 to 3.14 Å away), and lies 1.3 Å off the site, and 2 Al atoms have moved 1.4 to 1.5 Å away from the defect's site. At a charge of +5, with one unpaired electron and 56% of the atoms' spin on one Se, it has 2 O at 1.68 Å, where O had 4 Al at 1.86 to 1.97 Å (of which 4 Al are now 2.81 to 3.06 Å away), and lies 1.3 Å off the site, and 2 Al atoms have moved 1.6 Å away from the defect's site. At a charge of +6, it has 3 O at 1.66 to 1.81 Å, where O had 4 Al at 1.86 to 1.97 Å (of which 4 Al are now 2.77 to 3.21 Å away), and lies 1.2 Å off the site, and 2 Al atoms have moved 1.6 to 1.7 Å away from the defect's site.", "At a charge of +2 it can rearrange, but the best such structure that was found misses being stable by 0.07 eV where it comes nearest: it has 1 O at 1.83 Å, where O had 4 Al at 1.86 to 1.97 Å (of which 4 Al are now 2.27 to 2.84 Å away), and lies 0.7 Å off the site, and one Al atom has moved 1.1 Å away from the defect's site.", "The defect's own relaxation in DD-RSH-CAM gained 0.32 eV at +6, 0.10 eV at +5, 0.07 eV at +4, 0.09 eV at +3, 0.08 eV at +2, 0.04 eV at +1 and 0.03 eV at 0.", "The following capture's numbers are only for information, and aren't settled, since one of its two states isn't counted as stable. At a charge of +1 the defect can capture an electron from the conduction-band bottom, which frees 6.46 eV. The atoms then move, by 1.4 amu^½ Å in mass-weighted distance, and give 1.26 eV to phonons, so the emission peaks at 5.21 eV. Of that relaxation, 0.50 eV is the correction for the cell's size, mostly for the ions' polarisation beyond it. The motion and its forces are only those within the cell. By the forces that set off that motion, the phonons' mean energy is 84 meV, and so the Huang–Rhys factor is 15. That makes the band 0.76 eV wide at half its height in the cold, and 0.80 eV at 300 K. The two states' parabolas cross 5.4 eV up, which is the classical barrier to capture without light. Any error in DD-RSH-CAM's gap passes into these energies. This capture is at the level (+1/0), 3.53 eV above the valence-band top and 6.46 eV below the conduction-band bottom. That isn't among the levels above, since the state at a charge of +1 misses being stable by 0.16 eV where it comes nearest. In that state, with one unpaired electron and 58% of the atoms' spin on one Se, it has 4 Al at 2.17 to 2.33 Å, where O had 4 Al at 1.86 to 1.97 Å.", "At a charge of +6 the correction for the cell's size is 5.3 eV. It takes the charge as a point, and hasn't been tested here at so high a charge, so what rests on that state is less sure than usual.", "In the study in r²SCAN, the last hole at a charge of +6 is bound hardly more deeply, if at all, than one that traps itself in the perfect crystal, which gains 0.80 eV with its self-interaction avoided. So it may belong or pass to the host, and that charge may not be stable. In our tests on oxides of Zn, Cd or main-group metals, DD-RSH-CAM's gap was usually wider than the measured one, in nine of them by 0.7 eV on average. So this gap may be too wide, and levels may lie nearer one edge or both than is given."]}, "run_times": ["HSE06 single point, with a search for lower states, in our DFT code (80 atoms): 145 s on 8 vCPUs (AMD EPYC).", "HSE06 relaxation, with a search for lower states, in our DFT code (80 atoms): 60 s on 8 vCPUs (AMD EPYC).", "HSE06 band edges of the host in our DFT code (10 atoms): 10 s on 16 vCPUs (AMD EPYC).", "HSE06 relaxation of the host's own cell in our DFT code (10 atoms): 27 s on 8 vCPUs (Intel Xeon).", "HSE06 band edges of the host in our DFT code (10 atoms): 23 s on 8 vCPUs (AMD EPYC).", "HSE06 relaxation, with a search for lower states, in our DFT code, 8 runs (80 atoms): 12 to 22 s each on one H200.", "DD-RSH-CAM single point, with a search for lower states, in our DFT code (80 atoms): 190 s on 8 vCPUs (AMD EPYC).", "DD-RSH-CAM relaxation, with a search for lower states, in our DFT code (80 atoms): 142 s on 8 vCPUs (AMD EPYC).", "DD-RSH-CAM band edges of the host in our DFT code (10 atoms): 16 s on 16 vCPUs (AMD EPYC).", "DD-RSH-CAM relaxation of the host's own cell in our DFT code (10 atoms): 128 s on 8 vCPUs (Intel Xeon).", "DD-RSH-CAM band edges of the host in our DFT code (10 atoms): 110 s on 8 vCPUs (Intel Xeon).", "DD-RSH-CAM relaxation, with a search for lower states, in our DFT code, 8 runs (80 atoms): 21 to 32 s each on one H200.", "HSE06 single point, with a search for lower states, in our DFT code (80 atoms): 11 s on one H200.", "DD-RSH-CAM single point, with a search for lower states, in our DFT code (80 atoms): 18 s on one H200.", "HSE06 single point of a reference in our DFT code, 2 runs (2 to 3 atoms): 10 to 26 s each on 8 vCPUs (AMD EPYC).", "r²SCAN single point, with a search for lower states, in our DFT code, 6 runs (80 atoms): 42 to 90 s each on 8 vCPUs (AMD EPYC, Intel Xeon).", "r²SCAN single point of a reference in our DFT code, 2 runs (2 to 3 atoms): 4 to 9 s each on 8 vCPUs (AMD EPYC).", "G₀W₀ of the host in our DFT code (10 atoms): 29 s on 16 vCPUs (Intel Xeon).", "G₀W₀ of a doped supercell in our DFT code, 4 runs (80 atoms): 66 to 139 s each on 16 vCPUs (AMD EPYC)."]}